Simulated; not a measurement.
{"formula": "Tb3CuSnSe7", "space_group": "P6_3", "property": "Mössbauer parameters", "of": {"nucleus": "119Sn"}, "method": {"name": "r²SCAN", "program": "our DFT code", "known_error": "In our tests its isomer shifts missed 27 measured ones by 0.12 mm/s on average, and its splittings were typically a quarter off, and too large for tin(II)."}, "notes": ["The parameters are for atoms at rest. Velocities are for the γ ray of 23.87 keV. The splitting has the sign of eQVzz, for the excited level's tabulated quadrupole moment Q of −132 mb (Stone, IAEA, INDC(NDS)-0833, 2021).", "The isomer shift is against CaSnO₃ or SnO₂, from the density at the nucleus by a straight line that is fitted to the measured shifts of 27 sites. How well it ranks similar crystals hasn't been tested. Any hyperfine field from the 4f moments of Tb is left out.", "Spin–orbit coupling is left out, which can move the gradients at and beside Sn. In our tests it moved some heavy elements' by next to nothing, and Bi's in Bi₂Se₃ by over half.", "The remaining notes are on the crystal's structure and ground state.", "Tb is calculated as trivalent, with its 4f electrons held in the core, so their moment and levels are left out. Its PAW file is pslibrary's, regenerated with an added f projector that was set by agreement with VASP.", "r²SCAN puts Cu's and Ag's filled d levels too high, so such a compound's gap is typically 0.6 to 1.1 eV too narrow, and can close.", "The ground state's values with spin–orbit coupling are our DFT code's without it, plus the changes that VASP finds in r²SCAN, since our DFT code can't add it with our PAW files that hold 4f electrons in the core."], "structure": {"cell": {"a": 10.215, "c": 6.502}, "sites": [["Tb", "6c", 0.1535, 0.3583, 0], ["Cu", "2a", 0, 0, 0.3976], ["Sn", "2b", "1/3", "2/3", 0.5716], ["Se", "2b", "1/3", "2/3", 0.1836], ["Se", "6c", 0.08, 0.559, 0.7509], ["Se", "6c", 0.1172, 0.2628, 0.4241]], "relaxed_in": "r²SCAN", "starting_structure": "a calculated one from the Materials Project"}, "values": {"sites": {"Sn": {"isomer_shift_mm_per_s": 1.65, "quadrupole_splitting_mm_per_s": 0.17, "Vzz_1e21_V_per_m2": -2.01, "asymmetry": 0, "Vzz_axis": "along c (towards a neighbouring Se)"}}}, "ground_state": {"method": "r²SCAN", "program": "our DFT code", "energy_above_hull_meV_per_atom": 17, "magnetic_order_without_4f_moments": "none"}, "notes_on_the_results": {"notes": ["By Löwdin's projections, Sn's valence shell holds 1.26 s and 2.06 p electrons, of which the p orbital along the axis of Vzz holds 0.70 electrons, and the two across it 0.68 each on average. These counts move charge from anions to cations, so they compare only between sites with like neighbours, and to about 0.03 electron. In our tests an imbalance of under 0.2 electron followed the gradient poorly. In a few test crystals an s electron was worth about +3.6 mm/s of shift, and a p electron −0.4."]}, "run_times": {"this_property": ["Our DFT code, r²SCAN single point with electric field gradients (24 atoms, 96 k-points): 23 s on 16 vCPUs (AMD EPYC).", "Our DFT code, r²SCAN single point (24 atoms, 96 k-points): 38 s on 16 vCPUs (AMD EPYC).", "Together these used 16 vCPU-minutes."]}}